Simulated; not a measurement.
{"formula": "PdSbO4", "space_group": "P2/c", "property": "relaxed structure and formation energy", "method": {"name": "r²SCAN", "program": "dft", "known_error": "On oxides and halides in our tests, it missed measured formation enthalpies by 0.07 eV per atom and volumes by 1% on average. Its competing phases and elements may have used any of our builds. Put on one zero, their energies agreed within 0.13 meV per atom in nine of ten, but about one magnetic run in fifty ended in another state."}, "notes": ["A learned potential took the relaxation's first steps, and DFT finished it. No distortion of lower symmetry was looked for, except any that an order of spins or orbitals brings, so the crystal may be unstable against one.", "The values with spin–orbit coupling rest on a further run, with no atom moved and the spins started along c. All the others leave it out.", "The hull is built from a list of measured and predicted phases of these elements, in the same method. Most of those were relaxed by a learned potential and then loosely by DFT, which in a few left the potential's cell as it was.", "In our tests the cohesive energies of 22 transition metals missed by 0.4 eV per atom on average, and a compound carries its elements' errors in proportion.", "A label such as O1 counts that element's sites, in the structure's order.", "The formation energy is relative to fcc Pd (ferromagnetic in r²SCAN, unlike the real metal; the moments lower that metal by about 10 meV per Pd atom), rhombohedral Sb and O₂ molecules.", "Its gap is called direct or indirect in the zone of the magnetic cell, which is twice as large as the crystal's primitive cell and folds its bands.", "r²SCAN can choose the wrong magnetic order, or give one to a crystal that really has none."], "caution": "Some of these results are doubtful; see the notes after them.", "values": {"formation_energy_eV_per_atom": -1.009, "energy_above_hull_meV_per_atom": 43, "cohesive_energy_eV_per_atom": 4.01, "band_gap_eV": 0.16, "gap_is_direct": false, "least_direct_gap_eV": 0.2, "density_g_per_cm3": 7.02, "volume_Å3_per_atom": 11.52, "magnetic_order": "antiferromagnetic", "kind_of_order_is_decided_in_this_method": true, "net_moment_μB_per_formula_unit": 0.0, "formation_energy_with_spin_orbit_eV_per_atom": -1.005, "band_gap_with_spin_orbit_eV": 0.16, "dimensions_of_bonding": 3, "is_polar": false, "nearest_neighbours_Å": {"Sb–O": 1.97, "Pd–O": 2.0}, "neighbours": {"Pd": "6 O (2 at 2.00, 2 at 2.12 and 2 at 2.15 Å) [PdO₆ octahedron, angles 81 to 100°]", "Sb": "6 O (2 at 1.97, 2 at 2.00 and 2 at 2.04 Å) [SbO₆ octahedron, angles 78 to 97°]", "O1": "1 Sb at 1.97 Å and 2 Pd at 2.00 and 2.12 Å", "O2": "2 Sb at 2.00 and 2.04 Å and 1 Pd at 2.15 Å"}, "shortest_distances_of_other_pairs_Å": {"Pd–Pd": 3.14, "Sb–Sb": 3.14, "Pd–Sb": 3.54}, "lowest_mixture_of_other_formulas": [{"formula": "Pd2SbO6", "space_group": "P4_2/mnm", "share_of_atoms": 0.5, "formation_energy_eV_per_atom": -0.866, "structure_is_from": "Alexandria"}, {"formula": "PdSb2O6", "space_group": "P4_2/mnm", "share_of_atoms": 0.5, "formation_energy_eV_per_atom": -1.233, "structure_is_by_analogy": true}], "energy_above_that_mixture_meV_per_atom": 41}, "structure": {"cell": {"a": 4.647, "b": 5.758, "c": 5.177, "beta": 93.55}, "sites": [["Pd", "2e", 0, 0.1539, 0.25], ["Sb", "2f", 0.5, 0.6548, 0.25], ["O", "4g", 0.2386, 0.114, 0.5818], ["O", "4g", 0.2758, 0.3941, 0.0641]], "relaxed_in": "r²SCAN", "before_relaxation": {"source": "a calculated one from the Open Quantum Materials Database", "space_group": "P2/c", "cell": {"a": 4.672, "b": 5.663, "c": 5.262, "beta": 91.17}, "sites": [["Pd", "2e", 0, 0.1561, 0.25], ["Sb", "2f", 0.5, 0.6616, 0.25], ["O", "4g", 0.2342, 0.1063, 0.5853], ["O", "4g", 0.2726, 0.3964, 0.071]]}}, "notes_on_the_results": {"notes": ["Through its 6 O, Pd shares edges with 2 Pd, and corners with 8 Sb. Through its 6 O, Sb shares edges with 2 Sb, and corners with 8 Pd.", "The crystal lies 43 meV per atom above another structure of this formula, one from OQMD in space group I4_1md. That structure has a formation energy of −1.052 eV per atom and 11.6 Å³ per atom, and is listed with 12 atoms in its primitive cell. On its own mesh of k-points, that structure's gap is zero in r²SCAN (a full calculation may find another magnetic order, and a gap that differs by about 1 eV).", "Spin–orbit coupling changes the gap by at most a third, and on average narrows the direct gaps by under a third of the least one, so the bands are taken not to be inverted by it.", "Without a U, the gap in r²SCAN of a compound with moments on an open d shell can be several times too narrow."]}, "run_times": {"relaxation_and_ground_state": ["The learned potential PET-MAD, first guess at the structure, which DFT may not use (12 atoms): 16 s on 4 vCPUs (AMD EPYC).", "r²SCAN single point, 7 runs (12 atoms): from 8 s (144 k-points, spin-polarised, light settings) to 15 s (160 k-points, spin-polarised, light settings) on 4 vCPUs (AMD EPYC), summing to 74 s.", "r²SCAN single point, 13 runs (spin-polarised): from 8 s (24 atoms, 72 k-points, light settings) to 29 s (24 atoms, 80 k-points, light settings) on 16 vCPUs, summing to 3.1 min.", "r²SCAN relaxation, 3 runs: from 13 s (12 atoms, 280 k-points, 8 steps) to 55 s (12 atoms, 280 k-points, spin-polarised, 15 steps) on 16 vCPUs (AMD EPYC), summing to 93 s.", "r²SCAN single point with band energies, 4 runs (24 atoms, spin-polarised): from 11 s (48 k-points, bands at 13 k-points) to 47 s (336 k-points, bands at 53 k-points) on 16 vCPUs (AMD EPYC), summing to 2.5 min.", "r²SCAN+SOC single point with band energies, 2 runs (24 atoms, 48 k-points): 34 s (bands at 13 k-points) and 37 s (with a search for the band edges over many further k-points) on 16 vCPUs (AMD EPYC).", "Together these used 2.3 vCPU-hours."]}}